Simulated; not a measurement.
{"material": "amorphous SiO₂/largely crystalline HfO₂ with an oxide layer of 75% Ag and 25% C", "family": "dipole layers between amorphous silica and largely crystalline hafnia", "design": {"dopant": "C", "codopant": "Ag", "share": 75}, "added_cations_1e14_per_cm2": {"Ag": 5.44, "C": 1.81}, "method": "Learned potentials made this structure. NEP89 quenched the two films, and PET-MAD relaxed them, and then, with every mass set to 25 u, melted the middle of the stack at 5000 K, held it at 3200 K for 4.5 ps, cooled it to 1400 K in 9 ps and then to 100 K, and relaxed it. r²SCAN at 500 eV (PAW, Γ point, dipole correction) then relaxed it for up to 12 steps, towards 0.12 eV/Å. Atoms tagged 0 stayed where the potentials put them, and those tagged 2 moved as one body. The undoped stacks' and crystalline oxides' values were calculated beforehand in the DFT code, with the same PAW files. A threshold shift is the vacuum step of a blank, which is the same stack with a layer of HfO₂, less this stack's. In trials with C alone, no chain of bonds joined the silica to the hafnia in 12 of 16 cells. The shift of such a cell is that of two separate faces with the oxide between them, and not of a bonded gate stack. About half of the carbon was free CO₂.", "check_against_measurements": "This method missed its check: for six elements, differences between mean shifts were 0.32 V off, where 0.25 was allowed and predicting no change gives 0.44. That supports a large change's direction, and not its size. The other quantities are unchecked. No measured shift was compared for Ag. No measured shift was compared for C.", "limits": "There is no silicon channel, gate metal or fixed charge, and the layer was put at the interface by hand. The potentials have no explicit long-range electrostatics. PET-MAD's energies favour large dipoles more than r²SCAN's do, so it probably exaggerates differences between layers. The slab's free faces can set its gap. The melt's height is fixed by an assumed volume for each oxide, which the added thickness mostly repeats.", "note": "This is one small glass. Its step scatters from glass to glass by 0.6 to 1.2 V, depending on the layer, so only the mean of many is a prediction. A state's shares are as the DFT code divides it among the atoms, and another division would give other shares.", "zero_of_the_shifts": "The blank only adds HfO₂ to HfO₂, which should shift nothing, yet its vacuum step lies 0.26 ± 0.05 V from that of the stack with no layer, for an unknown cause. So the zero of these shifts is unsure by about that much, and those from the blank were mostly more negative than the measured ones.", "threshold_shift_of_all_cells_V": {"mean": -0.906, "standard_error": 0.093, "cells": 125, "mean_from_the_stack_with_no_layer": -0.631}, "r2SCAN": {"vacuum_step_hafnia_less_silica_eV": -0.424, "slab_gap_eV": 2.787, "highest_filled_state_shares": {"O": 0.5, "Si": 0.0, "Hf": 0.01, "C": 0.01, "Ag": 0.47}, "lowest_empty_state_shares": {"O": 0.46, "Si": 0.05, "Hf": 0.03, "C": 0.01, "Ag": 0.45}, "threshold_shift_V": -1.401, "largest_force_left_eV_per_angstrom": 0.137, "dopants": {"Ag": {"effective_coordination_number": 2.64, "oxygen_bond_angstrom": 2.222, "share_of_its_oxygens_on_Si": 0.21, "share_of_its_oxygens_on_Hf": 0.57}, "C": {"effective_coordination_number": 2.98, "oxygen_bond_angstrom": 1.288, "share_of_its_oxygens_on_Si": 0.0, "share_of_its_oxygens_on_Hf": 0.5}}, "Si_O_Si_bridges": 47, "oxygens_on_one_Si": 2, "O_O_bonds": 0}, "structure_from_the_learned_potentials": {"cell_angstrom": [10.5, 10.5, 29.0], "elements": "O Si O O O O O O Si Si O O O Si O O O Si O O Si O O O Si Si O Si Si Si Si O O O O O O Si Si O Si O Si O O O O O Si Si O O O Si O O O Si O O Si O Si O O Si Si O O O O O Hf O O O Hf O O O O O O O O O Hf O Hf O O O O O O O Hf O O O O O Hf O Hf O O O Hf O Hf Hf Hf O O O Hf O Hf Hf O O O Hf Hf O Hf O Hf O O Hf O O O Hf O Hf Hf Hf O Hf O O O O C Ag Ag Ag Ag O Ag O Ag O O O C", "tags": "110000110001111101010001101100011000100010010101110001001001010101101000212111222211222212122122111221111212222212121111211221222122111112122111111111111111111", "positions_angstrom": [[2.96, 8.879, 16.194], [0.756, 1.14, 9.264], [7.84, 9.416, 5.697], [8.157, 5.403, 7.486], [1.144, 0.239, 5.943], [3.814, 4.537, 5.684], [6.958, 8.835, 10.271], [6.584, 0.949, 9.821], [5.002, 1.686, 6.219], [2.759, 5.348, 6.647], [5.724, 2.92, 5.473], [3.014, 9.97, 12.307], [4.552, 9.789, 10.094], [4.234, 9.205, 11.578], [5.056, 2.67, 12.732], [6.349, 6.879, 12.095], [7.448, 3.324, 8.994], [9.706, 5.118, 11.506], [1.737, 1.59, 8.065], [3.908, 7.588, 11.489], [8.158, 5.497, 5.858], [0.932, 2.723, 5.745], [3.029, 6.828, 6.065], [9.341, 4.949, 9.899], [9.872, 8.236, 11.737], [9.995, 9.21, 8.749], [9.787, 8.561, 10.177], [1.205, 2.789, 11.541], [6.322, 9.556, 6.263], [4.019, 7.942, 6.681], [8.679, 4.283, 8.536], [5.411, 5.849, 9.97], [8.576, 4.816, 12.526], [1.177, 5.092, 6.545], [6.14, 9.698, 7.881], [0.122, 8.522, 5.7], [0.454, 9.276, 12.389], [4.744, 5.787, 8.543], [5.435, 4.437, 5.928], [9.903, 0.354, 8.798], [4.966, 6.336, 11.441], [5.652, 0.36, 5.602], [0.051, 3.935, 6.323], [4.23, 5.016, 12.021], [9.838, 3.474, 7.718], [5.067, 3.146, 10.103], [8.956, 8.503, 7.736], [1.512, 0.105, 10.292], [1.499, 10.445, 11.906], [6.139, 2.371, 9.145], [4.578, 7.365, 8.117], [5.369, 8.294, 5.849], [9.338, 4.465, 5.369], [6.901, 8.396, 11.844], [8.583, 6.984, 5.458], [2.973, 9.179, 6.59], [0.409, 2.43, 10.174], [1.333, 9.26, 6.547], [5.412, 1.902, 7.764], [0.582, 4.231, 11.969], [9.041, 8.372, 6.114], [5.653, 9.324, 12.435], [1.845, 1.586, 6.446], [8.406, 8.51, 12.432], [5.596, 4.886, 7.49], [4.318, 3.405, 11.535], [6.064, 9.945, 9.465], [3.397, 1.702, 6.036], [10.306, 6.669, 11.827], [3.217, 5.222, 8.229], [0.969, 8.95, 8.104], [6.674, 5.241, 5.229], [6.506, 7.722, 23.345], [4.156, 0.746, 18.036], [10.462, 5.984, 23.718], [9.37, 5.978, 20.108], [8.141, 9.446, 18.398], [9.359, 2.507, 20.119], [2.404, 9.48, 23.765], [5.209, 9.472, 23.714], [2.722, 4.225, 21.941], [0.003, 4.236, 21.755], [4.109, 9.546, 20.06], [6.63, 2.468, 19.912], [2.404, 5.974, 23.759], [7.978, 0.726, 21.954], [6.504, 0.723, 23.341], [7.65, 9.476, 23.771], [0.289, 4.241, 19.598], [0.009, 0.727, 21.758], [8.82, 1.032, 15.183], [10.454, 2.487, 23.709], [2.728, 0.725, 21.95], [1.099, 1.429, 12.498], [5.259, 7.717, 21.756], [7.981, 7.73, 21.96], [2.871, 9.409, 18.352], [4.146, 4.176, 18.094], [8.615, 9.548, 16.231], [5.252, 4.222, 21.749], [2.398, 2.479, 23.76], [6.944, 0.762, 18.032], [5.516, 0.709, 19.609], [9.367, 9.461, 20.062], [2.848, 2.517, 18.465], [0.011, 7.741, 21.765], [1.687, 4.187, 18.032], [7.975, 4.231, 21.948], [3.842, 5.974, 22.232], [7.645, 2.476, 23.76], [9.093, 5.98, 22.244], [1.254, 4.228, 23.338], [2.877, 5.986, 18.334], [5.258, 0.718, 21.753], [3.03, 6.589, 16.182], [5.207, 5.968, 23.71], [5.551, 7.726, 19.645], [9.394, 0.8, 18.212], [0.282, 7.72, 19.621], [8.102, 5.965, 18.525], [5.203, 2.475, 23.707], [1.665, 0.804, 17.916], [1.403, 5.959, 19.822], [1.26, 7.73, 23.348], [1.255, 0.729, 23.343], [1.403, 2.467, 19.887], [3.844, 9.475, 22.237], [7.65, 5.973, 23.769], [9.088, 2.48, 22.235], [4.112, 5.925, 20.046], [10.46, 9.488, 23.729], [3.839, 2.476, 22.23], [4.102, 2.441, 20.066], [4.16, 7.747, 18.261], [9.426, 7.669, 18.126], [8.093, 2.5, 18.53], [9.39, 4.229, 18.144], [6.5, 4.224, 23.337], [0.286, 0.734, 19.644], [9.097, 9.48, 22.249], [2.729, 7.728, 21.953], [5.494, 4.235, 19.597], [1.402, 9.524, 19.8], [6.961, 7.687, 18.093], [6.941, 4.233, 18.082], [1.652, 7.725, 18.115], [8.159, 10.5, 15.44], [5.242, 0.013, 16.275], [0.052, 8.706, 15.638], [6.03, 1.161, 13.733], [1.864, 6.071, 13.203], [6.653, 9.493, 19.835], [6.943, 3.665, 12.703], [2.781, 2.985, 11.312], [0.297, 0.979, 16.205], [1.776, 7.712, 14.734], [6.653, 5.959, 19.93], [6.992, 10.262, 14.935], [2.621, 7.707, 15.733]]}, "structure_after_r2SCAN": {"cell_angstrom": [10.5, 10.5, 29.0], "elements": "O Si O O O O O O Si Si O O O Si O O O Si O O Si O O O Si Si O Si Si Si Si O O O O O O Si Si O Si O Si O O O O O Si Si O O O Si O O O Si O O Si O Si O O Si Si O O O O O Hf O O O Hf O O O O O O O O O Hf O Hf O O O O O O O Hf O O O O O Hf O Hf O O O Hf O Hf Hf Hf O O O Hf O Hf Hf O O O Hf Hf O Hf O Hf O O Hf O O O Hf O Hf Hf Hf O Hf O O O O C Ag Ag Ag Ag O Ag O Ag O O O C", "tags": "110000110001111101010001101100011000100010010101110001001001010101101000212111222211222212122122111221111212222212121111211221222122111112122111111111111111111", "positions_angstrom": [[3.481, 8.436, 15.841], [0.772, 1.118, 9.27], [7.84, 9.416, 5.697], [8.157, 5.403, 7.486], [1.144, 0.239, 5.943], [3.814, 4.537, 5.684], [6.986, 8.811, 10.258], [6.62, 0.925, 9.803], [5.002, 1.686, 6.219], [2.759, 5.348, 6.647], [5.724, 2.92, 5.473], [3.048, 9.924, 12.283], [4.578, 9.76, 10.096], [4.263, 9.141, 11.571], [5.104, 2.534, 12.753], [6.406, 6.832, 12.069], [7.448, 3.324, 8.994], [9.706, 5.085, 11.505], [1.737, 1.59, 8.065], [3.958, 7.528, 11.467], [8.158, 5.497, 5.858], [0.932, 2.723, 5.745], [3.029, 6.828, 6.065], [9.347, 4.92, 9.899], [9.908, 8.189, 11.716], [9.995, 9.21, 8.749], [9.811, 8.536, 10.16], [1.243, 2.736, 11.559], [6.322, 9.556, 6.263], [4.019, 7.942, 6.681], [8.679, 4.283, 8.536], [5.419, 5.809, 9.959], [8.576, 4.779, 12.528], [1.177, 5.092, 6.545], [6.14, 9.698, 7.881], [0.122, 8.522, 5.7], [0.514, 9.199, 12.354], [4.744, 5.787, 8.543], [5.435, 4.437, 5.928], [9.903, 0.354, 8.798], [5.014, 6.279, 11.45], [5.652, 0.36, 5.602], [0.051, 3.935, 6.323], [4.363, 4.938, 12.06], [9.838, 3.474, 7.718], [5.082, 3.084, 10.126], [8.956, 8.503, 7.736], [1.529, 0.073, 10.278], [1.533, 10.387, 11.895], [6.154, 2.348, 9.149], [4.578, 7.365, 8.117], [5.369, 8.294, 5.849], [9.338, 4.465, 5.369], [6.94, 8.355, 11.831], [8.583, 6.984, 5.458], [2.973, 9.179, 6.59], [0.461, 2.413, 10.178], [1.333, 9.26, 6.547], [5.412, 1.902, 7.764], [0.566, 4.16, 11.989], [9.041, 8.372, 6.114], [5.682, 9.264, 12.424], [1.845, 1.586, 6.446], [8.446, 8.464, 12.4], [5.596, 4.886, 7.49], [4.383, 3.333, 11.586], [6.085, 9.922, 9.47], [3.397, 1.702, 6.036], [10.303, 6.617, 11.789], [3.217, 5.222, 8.229], [0.969, 8.95, 8.104], [6.674, 5.241, 5.229], [6.898, 7.223, 22.952], [4.526, 0.236, 17.662], [10.854, 5.484, 23.325], [9.757, 5.491, 19.706], [8.473, 8.97, 18.003], [9.749, 1.992, 19.714], [2.796, 8.98, 23.372], [5.6, 8.972, 23.321], [3.114, 3.725, 21.548], [0.395, 3.736, 21.362], [4.495, 9.044, 19.681], [7.014, 1.97, 19.524], [2.796, 5.474, 23.366], [8.37, 0.226, 21.561], [6.896, 0.223, 22.948], [8.042, 8.977, 23.378], [0.674, 3.739, 19.196], [0.401, 0.227, 21.365], [9.433, 0.208, 14.573], [10.846, 1.988, 23.316], [3.12, 0.225, 21.557], [1.14, 1.371, 12.492], [5.651, 7.217, 21.363], [8.373, 7.23, 21.567], [3.251, 8.931, 18.012], [4.517, 3.687, 17.699], [8.805, 8.969, 15.853], [5.644, 3.722, 21.356], [2.79, 1.979, 23.367], [7.299, 0.26, 17.645], [5.888, 0.218, 19.213], [9.746, 8.96, 19.644], [3.229, 2.011, 18.068], [0.403, 7.241, 21.372], [2.058, 3.689, 17.633], [8.367, 3.731, 21.555], [4.234, 5.474, 21.839], [8.037, 1.976, 23.367], [9.485, 5.48, 21.851], [1.646, 3.729, 22.945], [3.26, 5.487, 17.948], [5.649, 0.219, 21.36], [3.414, 6.144, 15.78], [5.599, 5.468, 23.317], [5.934, 7.219, 19.264], [9.767, 0.302, 17.782], [0.655, 7.228, 19.23], [8.467, 5.453, 18.14], [5.595, 1.975, 23.314], [2.034, 0.27, 17.537], [1.789, 5.474, 19.412], [1.652, 7.23, 22.955], [1.647, 0.229, 22.95], [1.786, 1.957, 19.475], [4.236, 8.976, 21.844], [8.042, 5.473, 23.376], [9.48, 1.98, 21.842], [4.497, 5.417, 19.653], [10.852, 8.988, 23.336], [4.231, 1.976, 21.837], [4.484, 1.958, 19.664], [4.527, 7.238, 17.898], [9.808, 7.15, 17.701], [8.463, 1.999, 18.143], [9.762, 3.726, 17.76], [6.892, 3.724, 22.944], [0.646, 0.229, 19.24], [9.489, 8.98, 21.856], [3.121, 7.228, 21.56], [5.868, 3.733, 19.205], [1.78, 9.022, 19.439], [7.334, 7.182, 17.721], [7.307, 3.73, 17.692], [2.012, 7.254, 17.696], [8.546, 9.932, 15.001], [5.572, -0.933, 15.9], [0.337, 7.796, 15.683], [6.293, 1.041, 13.61], [1.757, 5.573, 13.342], [7.022, 9.0, 19.447], [6.985, 3.58, 12.742], [2.818, 2.985, 11.384], [0.75, 0.166, 15.771], [2.17, 7.387, 14.42], [7.038, 5.448, 19.548], [7.322, 10.008, 14.596], [3.054, 7.294, 15.371]]}, "run_times": ["melt and quench of 2 cells with the learned potential PET-MAD, 64 runs (159 atoms): 2,135 to 7,452 s each on 4 vCPUs (AMD EPYC, Intel Xeon).", "r²SCAN relaxation, 126 runs (159 atoms): 114 to 886 s each on 16 vCPUs (AMD EPYC, Intel Xeon).", "HSE06 single point, 4 runs (159 atoms): 567 to 666 s each on 16 vCPUs (AMD EPYC, Intel Xeon)."]}